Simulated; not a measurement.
{"formula": "Rb2CaEuP2", "space_group": "P-4m2", "property": "orbital make-up of the electronic states", "method": {"name": "r²SCAN+rVV10, with Löwdin's projections of the states", "program": "our DFT code", "known_error": "In our tests on 61 crystals, our DFT code and VASP agreed within 0.05 eV on a centre and 1 point on a share nine times in ten, but another choice of orbitals often changes a share by 10 to 60% of itself, and typically moves a centre by 0.1 eV, or by 0.3 for an early metal's d and 0.7 for a metal's p."}, "notes": ["Our DFT code projects the states on free atoms' orbitals, made orthogonal by Löwdin's method, and our own script averages over energy, so counts and shares are approximate.", "A shell's centre is the mean energy of the middle 80% of its filled states, over all its element's atoms, and its marks are the means around their 10% and 90% points. Its count includes its share of the bonds, so a formally empty shell has one too.", "Energies are from the valence-band top, and states are counted down to −12 eV, or −17 for Rb 4p, Eu 5d and P 3p. A shell may have gaps between its marks, so its centre is a mean and needn't be a level. Weight in a distant band can pull a mark far out, and the centre too.", "The shares of the highest filled and the lowest empty state are means over any states that are degenerate with them. Those within 0.3 eV can differ, since a flatter band nearby can outweigh that state.", "The empty d shell of Ca is projected on for the shares, and not for the counts.", "The d shells of Ca and Eu are wide enough to take in part of the neighbours' states, so their weight in the filled states can be too high.", "These states are calculated without spin–orbit coupling, which would split Eu 4f and Rb 4p.", "The remaining notes are on the crystal's structure and ground state.", "r²SCAN can make the volume of a compound of divalent Eu 5% too small.", "r²SCAN puts europium's filled 4f states too high, so the real gap may be much wider than r²SCAN's.", "r²SCAN+rVV10 can choose the wrong magnetic order, or give one to a crystal that really has none."], "caution": "Some of these results are doubtful; see the notes after them.", "structure": {"cell": {"a": 5.098, "c": 7.751}, "sites": [["Rb", "2g", 0, 0.5, 0.3781], ["Ca", "1a", 0, 0, 0], ["Eu", "1b", 0.5, 0.5, 0], ["P", "2g", 0, 0.5, 0.8154]], "relaxed_in": "r²SCAN+rVV10", "starting_structure": "a calculated one from the Open Quantum Materials Database"}, "values": {"filled_shells": {"Rb 4p": {"electrons_per_atom": 6.0, "centre_eV": -13.33, "lower_mark_eV": -13.5, "upper_mark_eV": -13.2}, "Eu 5d": {"electrons_per_atom": 1.7, "centre_eV": null, "lower_mark_eV": null, "upper_mark_eV": -1.9}, "Eu 4f": {"electrons_per_atom": 6.9, "centre_eV": -0.03, "lower_mark_eV": -0.1, "upper_mark_eV": 0.0}, "P 3p": {"electrons_per_atom": 4.5, "centre_eV": -2.26, "lower_mark_eV": -3.0, "upper_mark_eV": -1.9}}, "shares_within_0.3_eV_of_the_valence_band_top_percent": {"Eu 4f": 97, "P 3p": 1, "Eu 5d": 1, "the rest": 1}, "shares_within_0.3_eV_of_the_conduction_band_bottom_percent": {"Eu 5d": 22, "Ca 3d": 16, "Eu 4f": 6, "P 3p": 3, "the rest": 52}, "shares_of_the_highest_filled_state_percent": {"Eu 4f": 97, "P 3p": 2}, "shares_of_the_lowest_empty_state_percent": {"Eu 4f": 30, "P 3p": 2, "Ca 3d": 1, "the rest": 67}}, "ground_state": {"method": "r²SCAN+rVV10", "program": "our DFT code", "energy_above_hull_meV_per_atom": 34, "magnetic_order": "antiferromagnetic"}, "notes_on_the_results": {"notes": ["Part of Eu 5d lies far down, among the s bands, which pull its lower mark down to −9.7 eV, and can pull its centre too, which comes out at −3.49 eV, so neither is given as a value.", "The highest energy at which Rb 4p holds most of the states is −13.16 eV, and the next band begins 3.00 eV above that.", "The rest of the states lies in shells that aren't named, such as most elements' outer s, or in no orbital, as between the atoms. At the conduction-band bottom it is so large that the named shells are a poor description. Most metals' empty p shells aren't projected on, so their neighbours' counts and shares take in part of that weight."]}, "run_times": {"this_property": ["Our DFT code, r²SCAN+rVV10 single point with density of states, 2 runs (12 atoms, 4×4×4 k-mesh, 448-point k-mesh for the density of states, spin-polarised): 43 s each on 16 vCPUs (Intel Xeon).", "Of these, the runs added for the analysis of the shells (methods run: r²SCAN+rVV10) used 11 vCPU-minutes.", "Of these, the runs added for the analysis of the band edges (methods run: r²SCAN+rVV10) used 11 vCPU-minutes.", "A calculation may also rest on runs that weren't added for it."]}}